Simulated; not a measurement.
{"series": "interstitial O in a stack of amorphous La₂O₃ on amorphous SiO₂, by its depth at interface 1, amorphous La₂O₃ under amorphous SiO₂", "what_changes": "its depth, and with it the local bonds and strain, and the potential of any built-in field, which in a glass is an accident of this small cell", "about": "These values are gathered from the members' own records, and the series may have further members that aren't given here. A pair of members is compared in the methods that have both. The methods disagree on it if two put it in opposite orders, each by more than any stated margin, and it's otherwise too close to tell if one is within that margin. Signs are counted likewise. A percentage is null where the mean size is within the margin. Agreement between methods doesn't show that they're right.", "quantities": [{"quantity": "the formation energy of charge −2, in eV, with atoms exchanged with their elements and the Fermi level at the valence edge of amorphous La₂O₃", "methods_and_checks": ["Plane-wave PAW DFT, with waves that fade out about a cutoff of 510 eV and end at 561, the one k-point (¼, ¼, ¼) and 0.01 eV of Gaussian smearing. The meta-GGA r²SCAN and the screened hybrid HSE06 each relaxed all the atoms, at a fixed lattice. Each cell is a periodic stack of 200 to 350 atoms or so, and a charge's images are corrected for in a model of layered dielectrics. Each charge has the lowest form that a search found near that site with the charge kept at the defect. Where a level lies outside the stack's gap, one of its charges is only metastable, and may lie several eV over a form that gives its carrier to the bands. A layer's band edges are calculated apart, in the same functional on a k-mesh, and lined up by the potential at its inner atoms. They are the bulk material's, and lack a thin layer's confinement, though a monolayer's are those of the lone sheet. A crystal's have r²SCAN's shift from spin–orbit coupling, which nothing else has, and a glass's lie in the tails of its bands. Against 10 measured levels of dangling bonds at Si and SiC under SiO₂, HSE06 was 0.58 eV off on average (28% of the gap). That failed our check, as it did no better between like cases than predicting no change. On Si its +1/0 levels were on average 0.31 eV too low (28%), and its 0/−1 levels 0.13 eV too high (12%). On SiC those of a C adatom over a second-layer C, which may not be the measured centre, were 2.01 eV too high (62%). Against 46 measured levels of main-group defects in bulk crystals, placed in the middle of such stacks' channels, HSE06 gave a value for 43, and was 0.13 eV off on average (7% of the gap). That missed our marks, but beat predicting no change between like cases. Against 24 measured levels of transition metals placed likewise, HSE06 was 0.18 eV off on average (13% of the gap). That passed our check. Against 9 measured levels in insulators, which are less surely assigned, HSE06 gave a value for 7, and was 0.54 eV off on average (8% of the insulator's calculated gap), mostly too low. That missed our marks, but beat predicting no change between like cases. Against 36 measured valence offsets at insulators, HSE06 was 0.73 eV off on average (36% of their size), mostly too low. That missed our marks, but beat predicting no change between like cases. HSE06's isotropic hyperfine couplings were a median of 22% from 9 measured ones. That missed our marks, but beat predicting no change between like cases."], "members": [{"member": "6.0 Å into the amorphous La₂O₃ from interface 1, amorphous La₂O₃ under amorphous SiO₂ (started beside O126)", "note": "In HSE06 these atoms have left their sites in the clean stack, by up to 1.9 Å: in charge −1, O89; in charge −2, O134. The energies and levels of such a charge include that rearrangement. In charge −1 the atoms ended in different forms in HSE06 and r²SCAN, so part of their difference is one of structure. In HSE06's charge +2, +1, 0 and −2 the stack has rebonded well beyond the defect, and an atom over 5 Å away has moved by over 1 Å. Its energy and levels include that rearrangement. In HSE06's charge +2 two separate pairs of anions have bonded to each other (O70–O126 and O89–O196). A neutral interstitial makes one such peroxide, and the second takes the two holes. A level that makes it may be the stack's own, and the search reaches it beside only some defects. In HSE06's charge −2 the added atom has displaced one of the stack's own, which leaves O134 as the interstitial. In HSE06's charge +2, +1 and 0 the added atom has pushed one of the stack's own over 2 Å away. The place given is the added atom's, and the trap may lie several Å from it. In a cell of twice the area, charge −2 relaxed to other bonds, which is part of its change there. In HSE06's charge +2, +1 and 0 the atoms that have moved or rebonded reach nearly or right across the cell, so that form may need its own periodic images. A cell of twice the area gave no check of it.", "HSE06": 3.02, "HISS": 3.84}, {"member": "6.0 Å into the amorphous La₂O₃ from interface 1, amorphous La₂O₃ under amorphous SiO₂ (started beside O158)", "note": "In HSE06 these atoms have left their sites in the clean stack, by up to 1.6 Å: in charge −1 and −2, O134. The energies and levels of such a charge include that rearrangement. In HSE06's charge −2 the added atom has displaced one of the stack's own, which leaves O134 as the interstitial. ", "HSE06": 2.96, "HISS": 3.79, "r²SCAN": 1.24}, {"member": "5.8 Å into the amorphous La₂O₃ from interface 1, amorphous La₂O₃ under amorphous SiO₂ (started beside O64)", "note": "In HSE06 these atoms have left their sites in the clean stack, by up to 2.6 Å: in charge +1, O64; in charge −1 and −2, O85. The energies and levels of such a charge include that rearrangement. In charge +2 the atoms ended in different forms in HSE06 and r²SCAN, so part of their difference is one of structure. In HSE06's charge −1 and −2 the stack has rebonded well beyond the defect, and an atom over 5 Å away has moved by over 1 Å. Its energy and levels include that rearrangement. In HSE06's charge 0, −1 and −2 the added atom has displaced one of the stack's own, which leaves O166 or O85 as the interstitial. In HSE06's charge +2 and +1 the added atom has pushed one of the stack's own over 2 Å away. The place given is the added atom's, and the trap may lie several Å from it. In a cell of twice the area, charge +1 relaxed to other bonds, which is part of its change there.", "HSE06": 3.3, "HISS": 4.2}, {"member": "2.8 Å into the amorphous La₂O₃ from interface 1, amorphous La₂O₃ under amorphous SiO₂ (started beside O42)", "note": "In HSE06's charge −2 the stack has rebonded well beyond the defect, and an atom over 5 Å away has moved by over 1 Å. Its energy and levels include that rearrangement. In HSE06's charge −2 the added atom has displaced one of the stack's own, which leaves O187 as the interstitial. In HSE06's charge −2 the atoms that have moved or rebonded reach nearly or right across the cell, so that form may need its own periodic images. ", "HSE06": 3.14, "HISS": 3.96}, {"member": "2.4 Å into the amorphous La₂O₃ from interface 1, amorphous La₂O₃ under amorphous SiO₂ (started beside O62)", "note": "In charge −1 the atoms ended in different forms in HSE06 and r²SCAN, so part of their difference is one of structure. In HSE06's charge −1 and −2 the added atom has pushed one of the stack's own over 2 Å away. The place given is the added atom's, and the trap may lie several Å from it. In HSE06's charge −2 the atoms that have moved or rebonded reach nearly or right across the cell, so that form may need its own periodic images. ", "HSE06": 3.12, "HISS": 3.95}, {"member": "1.8 Å into the amorphous La₂O₃ from interface 1, amorphous La₂O₃ under amorphous SiO₂ (started beside O45)", "note": "In HSE06's charge −1 and −2 the stack has rebonded well beyond the defect, and an atom over 5 Å away has moved by over 1 Å. Its energy and levels include that rearrangement. In HSE06's charge +2 the added atom has displaced one of the stack's own, which leaves O62 as the interstitial. In HSE06's charge +1, 0, −1 and −2 the added atom has pushed one of the stack's own over 2 Å away. The place given is the added atom's, and the trap may lie several Å from it. In HSE06's charge +2, +1, 0, −1 and −2 the atoms that have moved or rebonded reach nearly or right across the cell, so that form may need its own periodic images. ", "HSE06": 3.19, "HISS": 4.02, "r²SCAN": 1.39}, {"member": "1.9 Å into the amorphous SiO₂ from interface 1, amorphous La₂O₃ under amorphous SiO₂ (started beside O179)", "note": "Its own record counts from the other face of amorphous La₂O₃, whose edge differs by +0.24 eV in HSE06. In HSE06 these atoms have left their sites in the clean stack, by up to 1.6 Å: in charge −2, O60. The energies and levels of such a charge include that rearrangement. In HSE06's charge −2 the stack has rebonded well beyond the defect, and an atom over 5 Å away has moved by over 1 Å. Its energy and levels include that rearrangement. In HSE06's charge −2 the added atom has displaced one of the stack's own, which leaves O43 as the interstitial. The place given is that one's, but the near atoms are centred on the added atom.", "HSE06": 4.35, "HISS": 5.16, "r²SCAN": 2.7}, {"member": "2.7 Å into the amorphous SiO₂ from interface 1, amorphous La₂O₃ under amorphous SiO₂ (started beside O38)", "note": "In HSE06 these atoms have left their sites in the clean stack, by up to 1.7 Å: in charge −2, O46 and O60. The energies and levels of such a charge include that rearrangement. In charge 0 the atoms ended in different forms in HSE06 and r²SCAN, so part of their difference is one of structure. In HSE06's charge −1 the added atom has displaced one of the stack's own, which leaves O64 as the interstitial. In HSE06's charge 0 the atoms that have moved or rebonded reach nearly or right across the cell, so that form may need its own periodic images. ", "HSE06": 3.23, "HISS": 4.03, "r²SCAN": 1.58}]}, {"quantity": "the level 0/−2, in eV over the valence edge of amorphous La₂O₃", "methods_and_checks": ["Plane-wave PAW DFT, with waves that fade out about a cutoff of 510 eV and end at 561, the one k-point (¼, ¼, ¼) and 0.01 eV of Gaussian smearing. The meta-GGA r²SCAN and the screened hybrid HSE06 each relaxed all the atoms, at a fixed lattice. Each cell is a periodic stack of 200 to 350 atoms or so, and a charge's images are corrected for in a model of layered dielectrics. Each charge has the lowest form that a search found near that site with the charge kept at the defect. Where a level lies outside the stack's gap, one of its charges is only metastable, and may lie several eV over a form that gives its carrier to the bands. A layer's band edges are calculated apart, in the same functional on a k-mesh, and lined up by the potential at its inner atoms. They are the bulk material's, and lack a thin layer's confinement, though a monolayer's are those of the lone sheet. A crystal's have r²SCAN's shift from spin–orbit coupling, which nothing else has, and a glass's lie in the tails of its bands. Against 10 measured levels of dangling bonds at Si and SiC under SiO₂, HSE06 was 0.58 eV off on average (28% of the gap). That failed our check, as it did no better between like cases than predicting no change. On Si its +1/0 levels were on average 0.31 eV too low (28%), and its 0/−1 levels 0.13 eV too high (12%). On SiC those of a C adatom over a second-layer C, which may not be the measured centre, were 2.01 eV too high (62%). Against 46 measured levels of main-group defects in bulk crystals, placed in the middle of such stacks' channels, HSE06 gave a value for 43, and was 0.13 eV off on average (7% of the gap). That missed our marks, but beat predicting no change between like cases. Against 24 measured levels of transition metals placed likewise, HSE06 was 0.18 eV off on average (13% of the gap). That passed our check. Against 9 measured levels in insulators, which are less surely assigned, HSE06 gave a value for 7, and was 0.54 eV off on average (8% of the insulator's calculated gap), mostly too low. That missed our marks, but beat predicting no change between like cases. Against 36 measured valence offsets at insulators, HSE06 was 0.73 eV off on average (36% of their size), mostly too low. That missed our marks, but beat predicting no change between like cases. HSE06's isotropic hyperfine couplings were a median of 22% from 9 measured ones. That missed our marks, but beat predicting no change between like cases."], "members": [{"member": "in charge 0, 5.3 Å into the amorphous La₂O₃ from interface 1, amorphous La₂O₃ under amorphous SiO₂; in charge −2, 6.0 Å into the amorphous La₂O₃ from interface 1, amorphous La₂O₃ under amorphous SiO₂ (started beside O158)", "note": "In HSE06 these atoms have left their sites in the clean stack, by up to 1.6 Å: in charge −1 and −2, O134. The energies and levels of such a charge include that rearrangement. In HSE06's charge −2 the added atom has displaced one of the stack's own, which leaves O134 as the interstitial. ", "HSE06": 1.6, "HISS": 2.06, "TASK": 0.69, "r²SCAN": 0.81}, {"member": "in charge 0, 4.4 Å into the amorphous La₂O₃ from interface 1, amorphous La₂O₃ under amorphous SiO₂; in charge −2, 5.8 Å into the amorphous La₂O₃ from interface 1, amorphous La₂O₃ under amorphous SiO₂ (started beside O64)", "note": "In HSE06 these atoms have left their sites in the clean stack, by up to 2.6 Å: in charge +1, O64; in charge −1 and −2, O85. The energies and levels of such a charge include that rearrangement. In charge +2 the atoms ended in different forms in HSE06 and r²SCAN, so part of their difference is one of structure. In HSE06's charge −1 and −2 the stack has rebonded well beyond the defect, and an atom over 5 Å away has moved by over 1 Å. Its energy and levels include that rearrangement. In HSE06's charge 0, −1 and −2 the added atom has displaced one of the stack's own, which leaves O166 or O85 as the interstitial. In HSE06's charge +2 and +1 the added atom has pushed one of the stack's own over 2 Å away. The place given is the added atom's, and the trap may lie several Å from it. In a cell of twice the area, charge +1 relaxed to other bonds, which is part of its change there.", "HSE06": 1.77, "HISS": 2.27, "TASK": 0.95, "r²SCAN": 1.0}, {"member": "in charge 0, 3.3 Å into the amorphous La₂O₃ from interface 1, amorphous La₂O₃ under amorphous SiO₂; in charge −2, 2.4 Å into the amorphous La₂O₃ from interface 1, amorphous La₂O₃ under amorphous SiO₂ (started beside O62)", "note": "In charge −1 the atoms ended in different forms in HSE06 and r²SCAN, so part of their difference is one of structure. In HSE06's charge −1 and −2 the added atom has pushed one of the stack's own over 2 Å away. The place given is the added atom's, and the trap may lie several Å from it. In HSE06's charge −2 the atoms that have moved or rebonded reach nearly or right across the cell, so that form may need its own periodic images. ", "HSE06": 1.76, "HISS": 2.24, "TASK": 0.86, "r²SCAN": 0.94}, {"member": "in charge 0, 2.7 Å into the amorphous La₂O₃ from interface 1, amorphous La₂O₃ under amorphous SiO₂; in charge −2, 2.8 Å into the amorphous La₂O₃ from interface 1, amorphous La₂O₃ under amorphous SiO₂ (started beside O42)", "note": "In HSE06's charge −2 the stack has rebonded well beyond the defect, and an atom over 5 Å away has moved by over 1 Å. Its energy and levels include that rearrangement. In HSE06's charge −2 the added atom has displaced one of the stack's own, which leaves O187 as the interstitial. In HSE06's charge −2 the atoms that have moved or rebonded reach nearly or right across the cell, so that form may need its own periodic images. ", "HSE06": 1.57, "HISS": 2.01, "TASK": 0.78, "r²SCAN": 0.77}, {"member": "in charge 0, 1.8 Å into the amorphous La₂O₃ from interface 1, amorphous La₂O₃ under amorphous SiO₂; in charge −2, 1.8 Å into the amorphous La₂O₃ from interface 1, amorphous La₂O₃ under amorphous SiO₂ (started beside O45)", "note": "In HSE06's charge −1 and −2 the stack has rebonded well beyond the defect, and an atom over 5 Å away has moved by over 1 Å. Its energy and levels include that rearrangement. In HSE06's charge +2 the added atom has displaced one of the stack's own, which leaves O62 as the interstitial. In HSE06's charge +1, 0, −1 and −2 the added atom has pushed one of the stack's own over 2 Å away. The place given is the added atom's, and the trap may lie several Å from it. In HSE06's charge +2, +1, 0, −1 and −2 the atoms that have moved or rebonded reach nearly or right across the cell, so that form may need its own periodic images. ", "HSE06": 1.79, "HISS": 2.27, "TASK": 0.89, "r²SCAN": 0.97}, {"member": "in charge 0, 2.0 Å into the amorphous SiO₂ from interface 1, amorphous La₂O₃ under amorphous SiO₂; in charge −2, 2.7 Å into the amorphous SiO₂ from interface 1, amorphous La₂O₃ under amorphous SiO₂ (started beside O38)", "note": "In HSE06 these atoms have left their sites in the clean stack, by up to 1.7 Å: in charge −2, O46 and O60. The energies and levels of such a charge include that rearrangement. In charge 0 the atoms ended in different forms in HSE06 and r²SCAN, so part of their difference is one of structure. In HSE06's charge −1 the added atom has displaced one of the stack's own, which leaves O64 as the interstitial. In HSE06's charge 0 the atoms that have moved or rebonded reach nearly or right across the cell, so that form may need its own periodic images. ", "HSE06": 0.95, "HISS": 1.36, "TASK": -0.02, "r²SCAN": 0.23}, {"member": "in charge 0, 4.8 Å into the amorphous SiO₂ from interface 2, amorphous La₂O₃ over amorphous SiO₂; in charge −2, 1.9 Å into the amorphous SiO₂ from interface 1, amorphous La₂O₃ under amorphous SiO₂ (started beside O179)", "note": "Its own record counts from the other face of amorphous La₂O₃, whose edge differs by +0.24 eV in HSE06. In HSE06 these atoms have left their sites in the clean stack, by up to 1.6 Å: in charge −2, O60. The energies and levels of such a charge include that rearrangement. In HSE06's charge −2 the stack has rebonded well beyond the defect, and an atom over 5 Å away has moved by over 1 Å. Its energy and levels include that rearrangement. In HSE06's charge −2 the added atom has displaced one of the stack's own, which leaves O43 as the interstitial. The place given is that one's, but the near atoms are centred on the added atom.", "HSE06": 1.45, "HISS": 1.85, "TASK": 0.65, "r²SCAN": 0.65}], "agreement": {"margin": 0.05, "HISS against HSE06": {"on_each_member's_sign": {"agree": 7, "disagree": 0}, "on_each_pair's_order": {"agree": 17, "disagree": 0, "too_close_to_tell": 4}, "mean_difference": 0.453, "mean_absolute_difference_as_percent_of_the_mean_size": 29.1, "mean_absolute_difference_in_changes_between_members_as_percent_of_their_mean_size": 14.3}, "TASK against HSE06": {"on_each_member's_sign": {"agree": 6, "disagree": 0, "too_close_to_tell": 1}, "on_each_pair's_order": {"agree": 16, "disagree": 0, "too_close_to_tell": 5}, "mean_difference": -0.87, "mean_absolute_difference_as_percent_of_the_mean_size": 55.9, "mean_absolute_difference_in_changes_between_members_as_percent_of_their_mean_size": 25.1}, "r²SCAN against HSE06": {"on_each_member's_sign": {"agree": 7, "disagree": 0}, "on_each_pair's_order": {"agree": 17, "disagree": 0, "too_close_to_tell": 4}, "mean_difference": -0.789, "mean_absolute_difference_as_percent_of_the_mean_size": 50.7, "mean_absolute_difference_in_changes_between_members_as_percent_of_their_mean_size": 12.2}}}, {"quantity": "the level −1/−2, in eV over the valence edge of amorphous La₂O₃", "methods_and_checks": ["Plane-wave PAW DFT, with waves that fade out about a cutoff of 510 eV and end at 561, the one k-point (¼, ¼, ¼) and 0.01 eV of Gaussian smearing. The meta-GGA r²SCAN and the screened hybrid HSE06 each relaxed all the atoms, at a fixed lattice. Each cell is a periodic stack of 200 to 350 atoms or so, and a charge's images are corrected for in a model of layered dielectrics. Each charge has the lowest form that a search found near that site with the charge kept at the defect. Where a level lies outside the stack's gap, one of its charges is only metastable, and may lie several eV over a form that gives its carrier to the bands. A layer's band edges are calculated apart, in the same functional on a k-mesh, and lined up by the potential at its inner atoms. They are the bulk material's, and lack a thin layer's confinement, though a monolayer's are those of the lone sheet. A crystal's have r²SCAN's shift from spin–orbit coupling, which nothing else has, and a glass's lie in the tails of its bands. Against 10 measured levels of dangling bonds at Si and SiC under SiO₂, HSE06 was 0.58 eV off on average (28% of the gap). That failed our check, as it did no better between like cases than predicting no change. On Si its +1/0 levels were on average 0.31 eV too low (28%), and its 0/−1 levels 0.13 eV too high (12%). On SiC those of a C adatom over a second-layer C, which may not be the measured centre, were 2.01 eV too high (62%). Against 46 measured levels of main-group defects in bulk crystals, placed in the middle of such stacks' channels, HSE06 gave a value for 43, and was 0.13 eV off on average (7% of the gap). That missed our marks, but beat predicting no change between like cases. Against 24 measured levels of transition metals placed likewise, HSE06 was 0.18 eV off on average (13% of the gap). That passed our check. Against 9 measured levels in insulators, which are less surely assigned, HSE06 gave a value for 7, and was 0.54 eV off on average (8% of the insulator's calculated gap), mostly too low. That missed our marks, but beat predicting no change between like cases. Against 36 measured valence offsets at insulators, HSE06 was 0.73 eV off on average (36% of their size), mostly too low. That missed our marks, but beat predicting no change between like cases. HSE06's isotropic hyperfine couplings were a median of 22% from 9 measured ones. That missed our marks, but beat predicting no change between like cases."], "members": [{"member": "in charge −1, 5.1 Å into the amorphous La₂O₃ from interface 1, amorphous La₂O₃ under amorphous SiO₂; in charge −2, 5.8 Å into the amorphous La₂O₃ from interface 1, amorphous La₂O₃ under amorphous SiO₂ (started beside O64)", "note": "In HSE06 these two charges are never the lowest together. In HSE06 these atoms have left their sites in the clean stack, by up to 2.6 Å: in charge +1, O64; in charge −1 and −2, O85. The energies and levels of such a charge include that rearrangement. In charge +2 the atoms ended in different forms in HSE06 and r²SCAN, so part of their difference is one of structure. In HSE06's charge −1 and −2 the stack has rebonded well beyond the defect, and an atom over 5 Å away has moved by over 1 Å. Its energy and levels include that rearrangement. In HSE06's charge 0, −1 and −2 the added atom has displaced one of the stack's own, which leaves O166 or O85 as the interstitial. In HSE06's charge +2 and +1 the added atom has pushed one of the stack's own over 2 Å away. The place given is the added atom's, and the trap may lie several Å from it. In a cell of twice the area, charge +1 relaxed to other bonds, which is part of its change there.", "HSE06": 1.1, "HISS": 1.53, "TASK": 0.46, "r²SCAN": 0.39}, {"member": "in charge −1, 4.7 Å into the amorphous La₂O₃ from interface 1, amorphous La₂O₃ under amorphous SiO₂; in charge −2, 6.0 Å into the amorphous La₂O₃ from interface 1, amorphous La₂O₃ under amorphous SiO₂ (started beside O126)", "note": "In HSE06 these two charges are never the lowest together. In HSE06 these atoms have left their sites in the clean stack, by up to 1.9 Å: in charge −1, O89; in charge −2, O134. The energies and levels of such a charge include that rearrangement. In charge −1 the atoms ended in different forms in HSE06 and r²SCAN, so part of their difference is one of structure. In HSE06's charge +2, +1, 0 and −2 the stack has rebonded well beyond the defect, and an atom over 5 Å away has moved by over 1 Å. Its energy and levels include that rearrangement. In HSE06's charge +2 two separate pairs of anions have bonded to each other (O70–O126 and O89–O196). A neutral interstitial makes one such peroxide, and the second takes the two holes. A level that makes it may be the stack's own, and the search reaches it beside only some defects. In HSE06's charge −2 the added atom has displaced one of the stack's own, which leaves O134 as the interstitial. In HSE06's charge +2, +1 and 0 the added atom has pushed one of the stack's own over 2 Å away. The place given is the added atom's, and the trap may lie several Å from it. In a cell of twice the area, charge −2 relaxed to other bonds, which is part of its change there. In HSE06's charge +2, +1 and 0 the atoms that have moved or rebonded reach nearly or right across the cell, so that form may need its own periodic images. A cell of twice the area gave no check of it.", "HISS": 1.32, "TASK": 0.27, "r²SCAN": 0.38}, {"member": "in charge −1, 4.5 Å into the amorphous La₂O₃ from interface 1, amorphous La₂O₃ under amorphous SiO₂; in charge −2, 6.0 Å into the amorphous La₂O₃ from interface 1, amorphous La₂O₃ under amorphous SiO₂ (started beside O158)", "note": "In HSE06 these two charges are never the lowest together. In HSE06 these atoms have left their sites in the clean stack, by up to 1.6 Å: in charge −1 and −2, O134. The energies and levels of such a charge include that rearrangement. In HSE06's charge −2 the added atom has displaced one of the stack's own, which leaves O134 as the interstitial. ", "HSE06": 1.08, "HISS": 1.49, "TASK": 0.31, "r²SCAN": 0.43}, {"member": "in charge −1, 2.7 Å into the amorphous La₂O₃ from interface 1, amorphous La₂O₃ under amorphous SiO₂; in charge −2, 2.8 Å into the amorphous La₂O₃ from interface 1, amorphous La₂O₃ under amorphous SiO₂ (started beside O42)", "note": "In HSE06 these two charges are never the lowest together. In HSE06's charge −2 the stack has rebonded well beyond the defect, and an atom over 5 Å away has moved by over 1 Å. Its energy and levels include that rearrangement. In HSE06's charge −2 the added atom has displaced one of the stack's own, which leaves O187 as the interstitial. In HSE06's charge −2 the atoms that have moved or rebonded reach nearly or right across the cell, so that form may need its own periodic images. ", "HSE06": 1.2, "HISS": 1.72, "TASK": 0.4, "r²SCAN": 0.49}, {"member": "in charge −1, 2.5 Å into the amorphous La₂O₃ from interface 1, amorphous La₂O₃ under amorphous SiO₂; in charge −2, 2.4 Å into the amorphous La₂O₃ from interface 1, amorphous La₂O₃ under amorphous SiO₂ (started beside O62)", "note": "In HSE06 these two charges are never the lowest together. In charge −1 the atoms ended in different forms in HSE06 and r²SCAN, so part of their difference is one of structure. In HSE06's charge −1 and −2 the added atom has pushed one of the stack's own over 2 Å away. The place given is the added atom's, and the trap may lie several Å from it. In HSE06's charge −2 the atoms that have moved or rebonded reach nearly or right across the cell, so that form may need its own periodic images. ", "HSE06": 1.2, "HISS": 1.73, "TASK": 0.41, "r²SCAN": 0.53}, {"member": "in charge −1, 1.7 Å into the amorphous La₂O₃ from interface 1, amorphous La₂O₃ under amorphous SiO₂; in charge −2, 1.8 Å into the amorphous La₂O₃ from interface 1, amorphous La₂O₃ under amorphous SiO₂ (started beside O45)", "note": "In HSE06 these two charges are never the lowest together. In HSE06's charge −1 and −2 the stack has rebonded well beyond the defect, and an atom over 5 Å away has moved by over 1 Å. Its energy and levels include that rearrangement. In HSE06's charge +2 the added atom has displaced one of the stack's own, which leaves O62 as the interstitial. In HSE06's charge +1, 0, −1 and −2 the added atom has pushed one of the stack's own over 2 Å away. The place given is the added atom's, and the trap may lie several Å from it. In HSE06's charge +2, +1, 0, −1 and −2 the atoms that have moved or rebonded reach nearly or right across the cell, so that form may need its own periodic images. ", "HSE06": 1.12, "HISS": 1.54, "TASK": 0.56, "r²SCAN": 0.56}, {"member": "in charge −1, 0.5 Å into the amorphous La₂O₃ from interface 1, amorphous La₂O₃ under amorphous SiO₂; in charge −2, 2.7 Å into the amorphous SiO₂ from interface 1, amorphous La₂O₃ under amorphous SiO₂ (started beside O38)", "note": "In HSE06 these two charges are never the lowest together. In HSE06 these atoms have left their sites in the clean stack, by up to 1.7 Å: in charge −2, O46 and O60. The energies and levels of such a charge include that rearrangement. In charge 0 the atoms ended in different forms in HSE06 and r²SCAN, so part of their difference is one of structure. In HSE06's charge −1 the added atom has displaced one of the stack's own, which leaves O64 as the interstitial. In HSE06's charge 0 the atoms that have moved or rebonded reach nearly or right across the cell, so that form may need its own periodic images. ", "HSE06": 0.04, "HISS": 0.34, "TASK": -1.09, "r²SCAN": -0.58}, {"member": "in charge −1, 5.3 Å into the amorphous SiO₂ from interface 2, amorphous La₂O₃ over amorphous SiO₂; in charge −2, 1.9 Å into the amorphous SiO₂ from interface 1, amorphous La₂O₃ under amorphous SiO₂ (started beside O179)", "note": "In HSE06 these two charges are never the lowest together. Its own record counts from the other face of amorphous La₂O₃, whose edge differs by +0.24 eV in HSE06. In HSE06 these atoms have left their sites in the clean stack, by up to 1.6 Å: in charge −2, O60. The energies and levels of such a charge include that rearrangement. In HSE06's charge −2 the stack has rebonded well beyond the defect, and an atom over 5 Å away has moved by over 1 Å. Its energy and levels include that rearrangement. In HSE06's charge −2 the added atom has displaced one of the stack's own, which leaves O43 as the interstitial. The place given is that one's, but the near atoms are centred on the added atom.", "HSE06": 0.9, "HISS": 1.34, "TASK": 0.08, "r²SCAN": 0.21}]}, {"quantity": "the formation energy of charge 0, in eV, with atoms exchanged with their elements", "methods_and_checks": ["Plane-wave PAW DFT, with waves that fade out about a cutoff of 510 eV and end at 561, the one k-point (¼, ¼, ¼) and 0.01 eV of Gaussian smearing. The meta-GGA r²SCAN and the screened hybrid HSE06 each relaxed all the atoms, at a fixed lattice. Each cell is a periodic stack of 200 to 350 atoms or so, and a charge's images are corrected for in a model of layered dielectrics. Each charge has the lowest form that a search found near that site with the charge kept at the defect. Where a level lies outside the stack's gap, one of its charges is only metastable, and may lie several eV over a form that gives its carrier to the bands. A layer's band edges are calculated apart, in the same functional on a k-mesh, and lined up by the potential at its inner atoms. They are the bulk material's, and lack a thin layer's confinement, though a monolayer's are those of the lone sheet. A crystal's have r²SCAN's shift from spin–orbit coupling, which nothing else has, and a glass's lie in the tails of its bands. Against 10 measured levels of dangling bonds at Si and SiC under SiO₂, HSE06 was 0.58 eV off on average (28% of the gap). That failed our check, as it did no better between like cases than predicting no change. On Si its +1/0 levels were on average 0.31 eV too low (28%), and its 0/−1 levels 0.13 eV too high (12%). On SiC those of a C adatom over a second-layer C, which may not be the measured centre, were 2.01 eV too high (62%). Against 46 measured levels of main-group defects in bulk crystals, placed in the middle of such stacks' channels, HSE06 gave a value for 43, and was 0.13 eV off on average (7% of the gap). That missed our marks, but beat predicting no change between like cases. Against 24 measured levels of transition metals placed likewise, HSE06 was 0.18 eV off on average (13% of the gap). That passed our check. Against 9 measured levels in insulators, which are less surely assigned, HSE06 gave a value for 7, and was 0.54 eV off on average (8% of the insulator's calculated gap), mostly too low. That missed our marks, but beat predicting no change between like cases. Against 36 measured valence offsets at insulators, HSE06 was 0.73 eV off on average (36% of their size), mostly too low. That missed our marks, but beat predicting no change between like cases. HSE06's isotropic hyperfine couplings were a median of 22% from 9 measured ones. That missed our marks, but beat predicting no change between like cases."], "members": [{"member": "5.3 Å into the amorphous La₂O₃ from interface 1, amorphous La₂O₃ under amorphous SiO₂ (started beside O158)", "note": "In HSE06 these atoms have left their sites in the clean stack, by up to 1.6 Å: in charge −1 and −2, O134. The energies and levels of such a charge include that rearrangement. In HSE06's charge −2 the added atom has displaced one of the stack's own, which leaves O134 as the interstitial. ", "HSE06": -0.25, "HISS": -0.33, "r²SCAN": -0.39}, {"member": "4.4 Å into the amorphous La₂O₃ from interface 1, amorphous La₂O₃ under amorphous SiO₂ (started beside O64)", "note": "In HSE06 these atoms have left their sites in the clean stack, by up to 2.6 Å: in charge +1, O64; in charge −1 and −2, O85. The energies and levels of such a charge include that rearrangement. In charge +2 the atoms ended in different forms in HSE06 and r²SCAN, so part of their difference is one of structure. In HSE06's charge −1 and −2 the stack has rebonded well beyond the defect, and an atom over 5 Å away has moved by over 1 Å. Its energy and levels include that rearrangement. In HSE06's charge 0, −1 and −2 the added atom has displaced one of the stack's own, which leaves O166 or O85 as the interstitial. In HSE06's charge +2 and +1 the added atom has pushed one of the stack's own over 2 Å away. The place given is the added atom's, and the trap may lie several Å from it. In a cell of twice the area, charge +1 relaxed to other bonds, which is part of its change there.", "HSE06": -0.24, "HISS": -0.33, "r²SCAN": -0.38}, {"member": "3.3 Å into the amorphous La₂O₃ from interface 1, amorphous La₂O₃ under amorphous SiO₂ (started beside O62)", "note": "In charge −1 the atoms ended in different forms in HSE06 and r²SCAN, so part of their difference is one of structure. In HSE06's charge −1 and −2 the added atom has pushed one of the stack's own over 2 Å away. The place given is the added atom's, and the trap may lie several Å from it. In HSE06's charge −2 the atoms that have moved or rebonded reach nearly or right across the cell, so that form may need its own periodic images. ", "HSE06": -0.4, "HISS": -0.52, "r²SCAN": -0.55}, {"member": "3.2 Å into the amorphous La₂O₃ from interface 1, amorphous La₂O₃ under amorphous SiO₂ (started beside O126)", "note": "In HSE06 these atoms have left their sites in the clean stack, by up to 1.9 Å: in charge −1, O89; in charge −2, O134. The energies and levels of such a charge include that rearrangement. In charge −1 the atoms ended in different forms in HSE06 and r²SCAN, so part of their difference is one of structure. In HSE06's charge +2, +1, 0 and −2 the stack has rebonded well beyond the defect, and an atom over 5 Å away has moved by over 1 Å. Its energy and levels include that rearrangement. In HSE06's charge +2 two separate pairs of anions have bonded to each other (O70–O126 and O89–O196). A neutral interstitial makes one such peroxide, and the second takes the two holes. A level that makes it may be the stack's own, and the search reaches it beside only some defects. In HSE06's charge −2 the added atom has displaced one of the stack's own, which leaves O134 as the interstitial. In HSE06's charge +2, +1 and 0 the added atom has pushed one of the stack's own over 2 Å away. The place given is the added atom's, and the trap may lie several Å from it. In a cell of twice the area, charge −2 relaxed to other bonds, which is part of its change there. In HSE06's charge +2, +1 and 0 the atoms that have moved or rebonded reach nearly or right across the cell, so that form may need its own periodic images. A cell of twice the area gave no check of it.", "HSE06": 0.09, "HISS": 0.02, "r²SCAN": -0.25}, {"member": "2.7 Å into the amorphous La₂O₃ from interface 1, amorphous La₂O₃ under amorphous SiO₂ (started beside O42)", "note": "In HSE06's charge −2 the stack has rebonded well beyond the defect, and an atom over 5 Å away has moved by over 1 Å. Its energy and levels include that rearrangement. In HSE06's charge −2 the added atom has displaced one of the stack's own, which leaves O187 as the interstitial. In HSE06's charge −2 the atoms that have moved or rebonded reach nearly or right across the cell, so that form may need its own periodic images. ", "HSE06": 0.01, "HISS": -0.06, "r²SCAN": -0.2}, {"member": "1.8 Å into the amorphous La₂O₃ from interface 1, amorphous La₂O₃ under amorphous SiO₂ (started beside O45)", "note": "In HSE06's charge −1 and −2 the stack has rebonded well beyond the defect, and an atom over 5 Å away has moved by over 1 Å. Its energy and levels include that rearrangement. In HSE06's charge +2 the added atom has displaced one of the stack's own, which leaves O62 as the interstitial. In HSE06's charge +1, 0, −1 and −2 the added atom has pushed one of the stack's own over 2 Å away. The place given is the added atom's, and the trap may lie several Å from it. In HSE06's charge +2, +1, 0, −1 and −2 the atoms that have moved or rebonded reach nearly or right across the cell, so that form may need its own periodic images. ", "HSE06": -0.4, "HISS": -0.52, "r²SCAN": -0.55}, {"member": "2.0 Å into the amorphous SiO₂ from interface 1, amorphous La₂O₃ under amorphous SiO₂ (started beside O38)", "note": "In HSE06 these atoms have left their sites in the clean stack, by up to 1.7 Å: in charge −2, O46 and O60. The energies and levels of such a charge include that rearrangement. In charge 0 the atoms ended in different forms in HSE06 and r²SCAN, so part of their difference is one of structure. In HSE06's charge −1 the added atom has displaced one of the stack's own, which leaves O64 as the interstitial. In HSE06's charge 0 the atoms that have moved or rebonded reach nearly or right across the cell, so that form may need its own periodic images. ", "HISS": 1.3, "r²SCAN": 1.12}, {"member": "4.8 Å into the amorphous SiO₂ from interface 2, amorphous La₂O₃ over amorphous SiO₂ (started beside O179)", "note": "Its own record counts from the other face of amorphous La₂O₃, whose edge differs by +0.24 eV in HSE06. In HSE06 these atoms have left their sites in the clean stack, by up to 1.6 Å: in charge −2, O60. The energies and levels of such a charge include that rearrangement. In HSE06's charge −2 the stack has rebonded well beyond the defect, and an atom over 5 Å away has moved by over 1 Å. Its energy and levels include that rearrangement. In HSE06's charge −2 the added atom has displaced one of the stack's own, which leaves O43 as the interstitial. The place given is that one's, but the near atoms are centred on the added atom.", "HSE06": 1.46, "HISS": 1.47, "r²SCAN": 1.4}]}, {"quantity": "the formation energy of charge −1, in eV, with atoms exchanged with their elements and the Fermi level at the valence edge of amorphous La₂O₃", "methods_and_checks": ["Plane-wave PAW DFT, with waves that fade out about a cutoff of 510 eV and end at 561, the one k-point (¼, ¼, ¼) and 0.01 eV of Gaussian smearing. The meta-GGA r²SCAN and the screened hybrid HSE06 each relaxed all the atoms, at a fixed lattice. Each cell is a periodic stack of 200 to 350 atoms or so, and a charge's images are corrected for in a model of layered dielectrics. Each charge has the lowest form that a search found near that site with the charge kept at the defect. Where a level lies outside the stack's gap, one of its charges is only metastable, and may lie several eV over a form that gives its carrier to the bands. A layer's band edges are calculated apart, in the same functional on a k-mesh, and lined up by the potential at its inner atoms. They are the bulk material's, and lack a thin layer's confinement, though a monolayer's are those of the lone sheet. A crystal's have r²SCAN's shift from spin–orbit coupling, which nothing else has, and a glass's lie in the tails of its bands. Against 10 measured levels of dangling bonds at Si and SiC under SiO₂, HSE06 was 0.58 eV off on average (28% of the gap). That failed our check, as it did no better between like cases than predicting no change. On Si its +1/0 levels were on average 0.31 eV too low (28%), and its 0/−1 levels 0.13 eV too high (12%). On SiC those of a C adatom over a second-layer C, which may not be the measured centre, were 2.01 eV too high (62%). Against 46 measured levels of main-group defects in bulk crystals, placed in the middle of such stacks' channels, HSE06 gave a value for 43, and was 0.13 eV off on average (7% of the gap). That missed our marks, but beat predicting no change between like cases. Against 24 measured levels of transition metals placed likewise, HSE06 was 0.18 eV off on average (13% of the gap). That passed our check. Against 9 measured levels in insulators, which are less surely assigned, HSE06 gave a value for 7, and was 0.54 eV off on average (8% of the insulator's calculated gap), mostly too low. That missed our marks, but beat predicting no change between like cases. Against 36 measured valence offsets at insulators, HSE06 was 0.73 eV off on average (36% of their size), mostly too low. That missed our marks, but beat predicting no change between like cases. HSE06's isotropic hyperfine couplings were a median of 22% from 9 measured ones. That missed our marks, but beat predicting no change between like cases."], "members": [{"member": "5.1 Å into the amorphous La₂O₃ from interface 1, amorphous La₂O₃ under amorphous SiO₂ (started beside O64)", "note": "In HSE06 these atoms have left their sites in the clean stack, by up to 2.6 Å: in charge +1, O64; in charge −1 and −2, O85. The energies and levels of such a charge include that rearrangement. In charge +2 the atoms ended in different forms in HSE06 and r²SCAN, so part of their difference is one of structure. In HSE06's charge −1 and −2 the stack has rebonded well beyond the defect, and an atom over 5 Å away has moved by over 1 Å. Its energy and levels include that rearrangement. In HSE06's charge 0, −1 and −2 the added atom has displaced one of the stack's own, which leaves O166 or O85 as the interstitial. In HSE06's charge +2 and +1 the added atom has pushed one of the stack's own over 2 Å away. The place given is the added atom's, and the trap may lie several Å from it. In a cell of twice the area, charge +1 relaxed to other bonds, which is part of its change there.", "HSE06": 2.2, "HISS": 2.67, "r²SCAN": 1.23}, {"member": "4.7 Å into the amorphous La₂O₃ from interface 1, amorphous La₂O₃ under amorphous SiO₂ (started beside O126)", "note": "In HSE06 these atoms have left their sites in the clean stack, by up to 1.9 Å: in charge −1, O89; in charge −2, O134. The energies and levels of such a charge include that rearrangement. In charge −1 the atoms ended in different forms in HSE06 and r²SCAN, so part of their difference is one of structure. In HSE06's charge +2, +1, 0 and −2 the stack has rebonded well beyond the defect, and an atom over 5 Å away has moved by over 1 Å. Its energy and levels include that rearrangement. In HSE06's charge +2 two separate pairs of anions have bonded to each other (O70–O126 and O89–O196). A neutral interstitial makes one such peroxide, and the second takes the two holes. A level that makes it may be the stack's own, and the search reaches it beside only some defects. In HSE06's charge −2 the added atom has displaced one of the stack's own, which leaves O134 as the interstitial. In HSE06's charge +2, +1 and 0 the added atom has pushed one of the stack's own over 2 Å away. The place given is the added atom's, and the trap may lie several Å from it. In a cell of twice the area, charge −2 relaxed to other bonds, which is part of its change there. In HSE06's charge +2, +1 and 0 the atoms that have moved or rebonded reach nearly or right across the cell, so that form may need its own periodic images. A cell of twice the area gave no check of it.", "HSE06": 2.11}, {"member": "4.5 Å into the amorphous La₂O₃ from interface 1, amorphous La₂O₃ under amorphous SiO₂ (started beside O158)", "note": "In HSE06 these atoms have left their sites in the clean stack, by up to 1.6 Å: in charge −1 and −2, O134. The energies and levels of such a charge include that rearrangement. In HSE06's charge −2 the added atom has displaced one of the stack's own, which leaves O134 as the interstitial. ", "HSE06": 1.88, "HISS": 2.3, "r²SCAN": 0.81}, {"member": "2.7 Å into the amorphous La₂O₃ from interface 1, amorphous La₂O₃ under amorphous SiO₂ (started beside O42)", "note": "In HSE06's charge −2 the stack has rebonded well beyond the defect, and an atom over 5 Å away has moved by over 1 Å. Its energy and levels include that rearrangement. In HSE06's charge −2 the added atom has displaced one of the stack's own, which leaves O187 as the interstitial. In HSE06's charge −2 the atoms that have moved or rebonded reach nearly or right across the cell, so that form may need its own periodic images. ", "HSE06": 1.94, "HISS": 2.24, "r²SCAN": 0.84}, {"member": "2.5 Å into the amorphous La₂O₃ from interface 1, amorphous La₂O₃ under amorphous SiO₂ (started beside O62)", "note": "In charge −1 the atoms ended in different forms in HSE06 and r²SCAN, so part of their difference is one of structure. In HSE06's charge −1 and −2 the added atom has pushed one of the stack's own over 2 Å away. The place given is the added atom's, and the trap may lie several Å from it. In HSE06's charge −2 the atoms that have moved or rebonded reach nearly or right across the cell, so that form may need its own periodic images. ", "HSE06": 1.92, "HISS": 2.23, "r²SCAN": 0.8}, {"member": "1.7 Å into the amorphous La₂O₃ from interface 1, amorphous La₂O₃ under amorphous SiO₂ (started beside O45)", "note": "In HSE06's charge −1 and −2 the stack has rebonded well beyond the defect, and an atom over 5 Å away has moved by over 1 Å. Its energy and levels include that rearrangement. In HSE06's charge +2 the added atom has displaced one of the stack's own, which leaves O62 as the interstitial. In HSE06's charge +1, 0, −1 and −2 the added atom has pushed one of the stack's own over 2 Å away. The place given is the added atom's, and the trap may lie several Å from it. In HSE06's charge +2, +1, 0, −1 and −2 the atoms that have moved or rebonded reach nearly or right across the cell, so that form may need its own periodic images. ", "HSE06": 2.07, "HISS": 2.47, "r²SCAN": 0.83}, {"member": "0.5 Å into the amorphous La₂O₃ from interface 1, amorphous La₂O₃ under amorphous SiO₂ (started beside O38)", "note": "In HSE06 these atoms have left their sites in the clean stack, by up to 1.7 Å: in charge −2, O46 and O60. The energies and levels of such a charge include that rearrangement. In charge 0 the atoms ended in different forms in HSE06 and r²SCAN, so part of their difference is one of structure. In HSE06's charge −1 the added atom has displaced one of the stack's own, which leaves O64 as the interstitial. In HSE06's charge 0 the atoms that have moved or rebonded reach nearly or right across the cell, so that form may need its own periodic images. ", "HSE06": 3.18, "HISS": 3.69, "r²SCAN": 2.16}, {"member": "5.3 Å into the amorphous SiO₂ from interface 2, amorphous La₂O₃ over amorphous SiO₂ (started beside O179)", "note": "Its own record counts from the other face of amorphous La₂O₃, whose edge differs by +0.24 eV in HSE06. In HSE06 these atoms have left their sites in the clean stack, by up to 1.6 Å: in charge −2, O60. The energies and levels of such a charge include that rearrangement. In HSE06's charge −2 the stack has rebonded well beyond the defect, and an atom over 5 Å away has moved by over 1 Å. Its energy and levels include that rearrangement. In HSE06's charge −2 the added atom has displaced one of the stack's own, which leaves O43 as the interstitial. The place given is that one's, but the near atoms are centred on the added atom.", "HSE06": 3.46, "HISS": 3.83, "r²SCAN": 2.5}]}, {"quantity": "the level 0/−1, in eV over the valence edge of amorphous La₂O₃", "methods_and_checks": ["Plane-wave PAW DFT, with waves that fade out about a cutoff of 510 eV and end at 561, the one k-point (¼, ¼, ¼) and 0.01 eV of Gaussian smearing. The meta-GGA r²SCAN and the screened hybrid HSE06 each relaxed all the atoms, at a fixed lattice. Each cell is a periodic stack of 200 to 350 atoms or so, and a charge's images are corrected for in a model of layered dielectrics. Each charge has the lowest form that a search found near that site with the charge kept at the defect. Where a level lies outside the stack's gap, one of its charges is only metastable, and may lie several eV over a form that gives its carrier to the bands. A layer's band edges are calculated apart, in the same functional on a k-mesh, and lined up by the potential at its inner atoms. They are the bulk material's, and lack a thin layer's confinement, though a monolayer's are those of the lone sheet. A crystal's have r²SCAN's shift from spin–orbit coupling, which nothing else has, and a glass's lie in the tails of its bands. Against 10 measured levels of dangling bonds at Si and SiC under SiO₂, HSE06 was 0.58 eV off on average (28% of the gap). That failed our check, as it did no better between like cases than predicting no change. On Si its +1/0 levels were on average 0.31 eV too low (28%), and its 0/−1 levels 0.13 eV too high (12%). On SiC those of a C adatom over a second-layer C, which may not be the measured centre, were 2.01 eV too high (62%). Against 46 measured levels of main-group defects in bulk crystals, placed in the middle of such stacks' channels, HSE06 gave a value for 43, and was 0.13 eV off on average (7% of the gap). That missed our marks, but beat predicting no change between like cases. Against 24 measured levels of transition metals placed likewise, HSE06 was 0.18 eV off on average (13% of the gap). That passed our check. Against 9 measured levels in insulators, which are less surely assigned, HSE06 gave a value for 7, and was 0.54 eV off on average (8% of the insulator's calculated gap), mostly too low. That missed our marks, but beat predicting no change between like cases. Against 36 measured valence offsets at insulators, HSE06 was 0.73 eV off on average (36% of their size), mostly too low. That missed our marks, but beat predicting no change between like cases. HSE06's isotropic hyperfine couplings were a median of 22% from 9 measured ones. That missed our marks, but beat predicting no change between like cases."], "members": [{"member": "in charge 0, 5.3 Å into the amorphous La₂O₃ from interface 1, amorphous La₂O₃ under amorphous SiO₂; in charge −1, 4.5 Å into the amorphous La₂O₃ from interface 1, amorphous La₂O₃ under amorphous SiO₂ (started beside O158)", "note": "In HSE06 these two charges are never the lowest together. In HSE06 these atoms have left their sites in the clean stack, by up to 1.6 Å: in charge −1 and −2, O134. The energies and levels of such a charge include that rearrangement. In HSE06's charge −2 the added atom has displaced one of the stack's own, which leaves O134 as the interstitial. ", "HSE06": 2.13, "HISS": 2.63, "TASK": 1.07, "r²SCAN": 1.2}, {"member": "in charge 0, 4.4 Å into the amorphous La₂O₃ from interface 1, amorphous La₂O₃ under amorphous SiO₂; in charge −1, 5.1 Å into the amorphous La₂O₃ from interface 1, amorphous La₂O₃ under amorphous SiO₂ (started beside O64)", "note": "In HSE06 these two charges are never the lowest together. In HSE06 these atoms have left their sites in the clean stack, by up to 2.6 Å: in charge +1, O64; in charge −1 and −2, O85. The energies and levels of such a charge include that rearrangement. In charge +2 the atoms ended in different forms in HSE06 and r²SCAN, so part of their difference is one of structure. In HSE06's charge −1 and −2 the stack has rebonded well beyond the defect, and an atom over 5 Å away has moved by over 1 Å. Its energy and levels include that rearrangement. In HSE06's charge 0, −1 and −2 the added atom has displaced one of the stack's own, which leaves O166 or O85 as the interstitial. In HSE06's charge +2 and +1 the added atom has pushed one of the stack's own over 2 Å away. The place given is the added atom's, and the trap may lie several Å from it. In a cell of twice the area, charge +1 relaxed to other bonds, which is part of its change there.", "HSE06": 2.45, "HISS": 3.01, "TASK": 1.44}, {"member": "in charge 0, 3.2 Å into the amorphous La₂O₃ from interface 1, amorphous La₂O₃ under amorphous SiO₂; in charge −1, 4.7 Å into the amorphous La₂O₃ from interface 1, amorphous La₂O₃ under amorphous SiO₂ (started beside O126)", "note": "In HSE06 these two charges are never the lowest together. In HSE06 these atoms have left their sites in the clean stack, by up to 1.9 Å: in charge −1, O89; in charge −2, O134. The energies and levels of such a charge include that rearrangement. In charge −1 the atoms ended in different forms in HSE06 and r²SCAN, so part of their difference is one of structure. In HSE06's charge +2, +1, 0 and −2 the stack has rebonded well beyond the defect, and an atom over 5 Å away has moved by over 1 Å. Its energy and levels include that rearrangement. In HSE06's charge +2 two separate pairs of anions have bonded to each other (O70–O126 and O89–O196). A neutral interstitial makes one such peroxide, and the second takes the two holes. A level that makes it may be the stack's own, and the search reaches it beside only some defects. In HSE06's charge −2 the added atom has displaced one of the stack's own, which leaves O134 as the interstitial. In HSE06's charge +2, +1 and 0 the added atom has pushed one of the stack's own over 2 Å away. The place given is the added atom's, and the trap may lie several Å from it. In a cell of twice the area, charge −2 relaxed to other bonds, which is part of its change there. In HSE06's charge +2, +1 and 0 the atoms that have moved or rebonded reach nearly or right across the cell, so that form may need its own periodic images. A cell of twice the area gave no check of it.", "HSE06": 2.01, "HISS": 2.5, "TASK": 1.22, "r²SCAN": 1.17}, {"member": "in charge 0, 3.3 Å into the amorphous La₂O₃ from interface 1, amorphous La₂O₃ under amorphous SiO₂; in charge −1, 2.5 Å into the amorphous La₂O₃ from interface 1, amorphous La₂O₃ under amorphous SiO₂ (started beside O62)", "note": "In HSE06 these two charges are never the lowest together. In charge −1 the atoms ended in different forms in HSE06 and r²SCAN, so part of their difference is one of structure. In HSE06's charge −1 and −2 the added atom has pushed one of the stack's own over 2 Å away. The place given is the added atom's, and the trap may lie several Å from it. In HSE06's charge −2 the atoms that have moved or rebonded reach nearly or right across the cell, so that form may need its own periodic images. ", "HSE06": 2.32, "HISS": 2.75, "TASK": 1.3, "r²SCAN": 1.35}, {"member": "in charge 0, 2.7 Å into the amorphous La₂O₃ from interface 1, amorphous La₂O₃ under amorphous SiO₂; in charge −1, 2.7 Å into the amorphous La₂O₃ from interface 1, amorphous La₂O₃ under amorphous SiO₂ (started beside O42)", "note": "In HSE06 these two charges are never the lowest together. In HSE06's charge −2 the stack has rebonded well beyond the defect, and an atom over 5 Å away has moved by over 1 Å. Its energy and levels include that rearrangement. In HSE06's charge −2 the added atom has displaced one of the stack's own, which leaves O187 as the interstitial. In HSE06's charge −2 the atoms that have moved or rebonded reach nearly or right across the cell, so that form may need its own periodic images. ", "HSE06": 1.93, "HISS": 2.3, "TASK": 1.15, "r²SCAN": 1.04}, {"member": "in charge 0, 1.8 Å into the amorphous La₂O₃ from interface 1, amorphous La₂O₃ under amorphous SiO₂; in charge −1, 1.7 Å into the amorphous La₂O₃ from interface 1, amorphous La₂O₃ under amorphous SiO₂ (started beside O45)", "note": "In HSE06 these two charges are never the lowest together. In HSE06's charge −1 and −2 the stack has rebonded well beyond the defect, and an atom over 5 Å away has moved by over 1 Å. Its energy and levels include that rearrangement. In HSE06's charge +2 the added atom has displaced one of the stack's own, which leaves O62 as the interstitial. In HSE06's charge +1, 0, −1 and −2 the added atom has pushed one of the stack's own over 2 Å away. The place given is the added atom's, and the trap may lie several Å from it. In HSE06's charge +2, +1, 0, −1 and −2 the atoms that have moved or rebonded reach nearly or right across the cell, so that form may need its own periodic images. ", "HSE06": 2.47, "HISS": 3.0, "TASK": 1.23, "r²SCAN": 1.39}, {"member": "in charge 0, 2.0 Å into the amorphous SiO₂ from interface 1, amorphous La₂O₃ under amorphous SiO₂; in charge −1, 0.5 Å into the amorphous La₂O₃ from interface 1, amorphous La₂O₃ under amorphous SiO₂ (started beside O38)", "note": "In HSE06 these two charges are never the lowest together. In HSE06 these atoms have left their sites in the clean stack, by up to 1.7 Å: in charge −2, O46 and O60. The energies and levels of such a charge include that rearrangement. In charge 0 the atoms ended in different forms in HSE06 and r²SCAN, so part of their difference is one of structure. In HSE06's charge −1 the added atom has displaced one of the stack's own, which leaves O64 as the interstitial. In HSE06's charge 0 the atoms that have moved or rebonded reach nearly or right across the cell, so that form may need its own periodic images. ", "HSE06": 1.86, "HISS": 2.39, "TASK": 1.06, "r²SCAN": 1.03}, {"member": "in charge 0, 4.8 Å into the amorphous SiO₂ from interface 2, amorphous La₂O₃ over amorphous SiO₂; in charge −1, 5.3 Å into the amorphous SiO₂ from interface 2, amorphous La₂O₃ over amorphous SiO₂ (started beside O179)", "note": "In HSE06 these two charges are never the lowest together. Its own record counts from the other face of amorphous La₂O₃, whose edge differs by +0.24 eV in HSE06. In HSE06 these atoms have left their sites in the clean stack, by up to 1.6 Å: in charge −2, O60. The energies and levels of such a charge include that rearrangement. In HSE06's charge −2 the stack has rebonded well beyond the defect, and an atom over 5 Å away has moved by over 1 Å. Its energy and levels include that rearrangement. In HSE06's charge −2 the added atom has displaced one of the stack's own, which leaves O43 as the interstitial. The place given is that one's, but the near atoms are centred on the added atom.", "HSE06": 2.0, "HISS": 2.36, "TASK": 1.22, "r²SCAN": 1.09}]}]}